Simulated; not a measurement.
{"formula": "K7SrLu2B15O30", "space_group": "R32", "property": "Bader charges", "method": {"name": "r²SCAN, with Bader's analysis of the density", "program": "our DFT code", "known_error": "In our tests on over 100 crystals, our DFT code's and VASP's mean charges of an element differed by 0.01 e in the median, and by about 0.3 e at most, in perchlorates, where our DFT code's match a calculation with all the electrons."}, "notes": ["Sites are numbered by element in the order of the structure's list, and are given only where an element's atoms differ by 0.05 e or more.", "A Bader charge is not an oxidation state: in a salt it's usually smaller, and in an alloy it also counts how the atoms share the space.", "Our own script averages the atoms' charges, and gives any maximum of the density on a bond between two like atoms of a non-metal or metalloid to those atoms.", "The remaining notes are on the crystal's structure and ground state.", "The gap in r²SCAN is typically 20 to 30% too narrow, by our tests."], "values": {"mean_charges_e": {"K": 0.88, "Sr": 1.68, "Lu": 2.3, "B": 2.41, "O": -1.62}, "charges_of_unlike_sites_e": {"O1": -1.64, "O2": -1.65, "O3": -1.64, "O4": -1.59, "O5": -1.58}, "mean_basin_volumes_Å3": {"K": 20.5, "Sr": 18.5, "Lu": 12.3, "B": 1.6, "O": 17.2}}, "structure": {"cell": {"a": 13.036, "c": 15.299}, "sites": [["K", "3a", 0, 0, 0], ["K", "9d", 0.5119, 0, 0], ["K", "9e", 0.537, 0, 0.5], ["Sr", "3b", 0, 0, 0.5], ["Lu", "6c", 0, 0, 0.2747], ["B", "9d", 0.2516, 0, 0], ["B", "18f", 0.0799, 0.5324, 0.2816], ["B", "18f", 0.0978, 0.2266, 0.1343], ["O", "18f", 0.0031, 0.1871, 0.0781], ["O", "18f", 0.0064, 0.5298, 0.2134], ["O", "18f", 0.0361, 0.4388, 0.3392], ["O", "18f", 0.042, 0.8983, 0.6229], ["O", "18f", 0.0608, 0.8987, 0.2007]], "relaxed_in": "r²SCAN", "starting_structure": "a measured one from the Crystallography Open Database"}, "ground_state": {"method": "r²SCAN", "program": "our DFT code", "energy_above_hull_meV_per_atom": 0, "magnetic_order": "none"}, "notes_on_the_results": {"notes": ["The basins leave out 3% of the cell, where the density is under 0.001 electrons per bohr³."]}, "run_times": {"this_property": ["Our DFT code, r²SCAN single point with Bader charges (55 atoms, 54 k-points): 62 s on 16 vCPUs (AMD EPYC)."]}}